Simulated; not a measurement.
{"formula": "Hf3Zr3FeGa2", "space_group": "P-62m", "property": "orbital make-up of the electronic states", "method": {"name": "r²SCAN, with Löwdin's projections of the states", "program": "our DFT code", "known_error": "In our tests on 61 crystals, our DFT code and VASP agreed within 0.05 eV on a centre and 1 point on a share nine times in ten, but another choice of orbitals often changes a share by 10 to 60% of itself, and typically moves a centre by 0.1 eV, or by 0.3 for an early metal's d and 0.7 for a metal's p."}, "notes": ["Our DFT code projects the states on free atoms' orbitals, made orthogonal by Löwdin's method, and our own script averages over energy, so counts and shares are approximate.", "A shell's centre is the mean energy of the middle 80% of its filled states, over all its element's atoms, and its marks are the means around their 10% and 90% points. Its count includes its share of the bonds, so a formally empty shell has one too.", "Energies are from the Fermi level, and states are counted down to −12 eV, or −17 for Hf 5d, Zr 4d, Ga 4s and Ga 4p. A shell may have gaps between its marks, so its centre is a mean and needn't be a level. Weight in a distant band can pull a mark far out, and the centre too.", "Densities of states are of both spins, and are converged to about 5%, except beside narrow peaks and in dips. Those at the Fermi level are averaged over about 0.1 eV, so beside a steep edge they take in its tail.", "The rest of the states lies in shells that aren't named, such as most elements' outer s, or in no orbital, as between the atoms. Most metals' empty p shells aren't projected on, so their neighbours' counts and shares take in part of that weight.", "These states are calculated without spin–orbit coupling, which would split Hf 5d.", "The remaining notes are on the crystal's structure and ground state.", "r²SCAN puts the magnetic metals Cr, Fe and Co too low in energy beside many of their compounds, so one that has been made can seem unstable, most of all where that element is among its competing phases.", "r²SCAN can give a metal moments that are too large, or that the real one lacks, and can choose the wrong order."], "caution": "The crystal's structure or ground state is in some doubt; see the notes after the results.", "values": {"filled_shells": {"Hf 5d": {"electrons_per_atom": 3.0, "centre_eV": -1.55, "lower_mark_eV": -4.4, "upper_mark_eV": -0.2}, "Zr 4d": {"electrons_per_atom": 3.1, "centre_eV": -1.67, "lower_mark_eV": -3.6, "upper_mark_eV": -0.3}, "Fe 3d": {"electrons_per_atom": 6.9, "centre_eV": -2.0, "lower_mark_eV": -3.0, "upper_mark_eV": -0.8}, "Ga 4s": {"electrons_per_atom": 1.1, "centre_eV": -6.51, "lower_mark_eV": -8.0, "upper_mark_eV": -2.9}, "Ga 4p": {"electrons_per_atom": 2.5, "centre_eV": -2.27, "lower_mark_eV": -5.0, "upper_mark_eV": -0.6}}, "states_at_the_fermi_level_per_eV_per_atom": 0.93, "mean_states_per_eV_per_atom_in_ranges_from_the_fermi_level": {"−1.5 to 0 eV": 1.12, "−0.3 to 0 eV": 0.96, "0 to 0.3 eV": 0.92, "0 to 1.5 eV": 0.7}, "shares_at_the_fermi_level_percent": {"Hf 5d": 41, "Zr 4d": 30, "Fe 3d": 9, "Ga 4p": 6, "the rest": 13}, "states_at_the_fermi_level_per_eV_per_atom_of_its_element": {"Hf 5d": 1.15, "Zr 4d": 0.83, "Fe 3d": 0.78, "Ga 4s": 0.019, "Ga 4p": 0.27}}, "structure": {"cell": {"a": 7.81, "c": 3.319}, "sites": [["Hf", "3f", 0.3987, 0, 0], ["Zr", "3g", 0.7474, 0, 0.5], ["Fe", "1a", 0, 0, 0], ["Ga", "2d", "1/3", "2/3", 0.5]], "relaxed_in": "r²SCAN", "starting_structure": "a calculated one from the Open Quantum Materials Database"}, "ground_state": {"method": "r²SCAN", "program": "our DFT code", "energy_above_hull_meV_per_atom": 79, "magnetic_order": "antiferromagnetic"}, "notes_on_the_results": {"notes": ["Within 1.5 eV of the Fermi level the density of states, per eV and atom and averaged over about 0.1 eV, is highest (1.52) at −1.15 eV. It stays above half of that from −1.58 to +0.38 eV, which reaches beyond those 1.5 eV. Within 1.5 eV of the Fermi level it is lowest (0.57) at +0.55 eV.", "The remaining notes are on the crystal's structure and ground state.", "In its magnetic order, a distortion shifts atoms by up to 0.01 Å, which is averaged out in the structure that is given."]}, "run_times": {"this_property": ["Our DFT code, r²SCAN single point with density of states (18 atoms, 165 k-points, 900-point k-mesh for the density of states, spin-polarised): 5.1 min on 16 vCPUs (Intel Xeon)."]}}